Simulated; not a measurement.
{"material": "YIn₃ on ZnO(10-10)", "family": "contacts to zinc oxide and gallium oxide", "design": {"semiconductor": "ZnO", "face": "(10-10)", "contact": "YIn3"}, "name": "YIn₃ on ZnO(10-10)", "semiconductor": "ZnO", "semiconductor_face": "(10-10)", "contact": "YIn3", "contact_structure": "relaxed from COD 1539399", "contact_space_group": "Pm-3m", "spin": "none, so any magnetic order is left out", "terminating_element": null, "segregated_element": null, "method": "Periodic cells of alternating semiconductor and contact, each with two interfaces and its own orientation of the contact, which takes the strain. The learned potential PET-MAD chose each cell's endings and arrangement. Our DFT code then relaxed all but the semiconductor's middle in r²SCAN (PAW, 480 eV). A barrier joins r²SCAN's Fermi level to the bulk's HSE06 band edges through the electrostatic potential in that middle, with spin–orbit coupling in the valence edge. It and the interface energy are means of the cell's two interfaces. The interface energy is against the bulk semiconductor and the strained contact, whose strain energy is the learned potential's, at the chemical potentials given, which are in the middle of any range that is left free, and against the pure element for any added atoms. That with no reservoir has each cell at the potentials that favour it least, of those that the two crystals allow. A relaxation has settled once its forces are under 0.12 eV/Å and the next step promises under 0.03 eV, or once they are under 0.35 eV/Å and two steps have gained under 0.03 eV.", "check_against_measurements": {"summary": "This method failed its comparison with measurements on such contacts. Against published electron barriers of 28 contacts on ZnO and β-Ga₂O₃, it was 0.57 eV off (root mean square), and 0.28 eV too low on average. The difference between two contacts was 0.75 eV off, which is worse than the 0.25 eV of predicting none, as it makes barriers vary with the metal far more than measured ones do. Compounds and interface energies are unchecked. That comparison came before the search was made to favour stoichiometric faces, and a rerun of most of its cases was still worse than predicting none. The calculated gaps of ZnO and β-Ga₂O₃ are only 2.50 and 4.19 eV, against a measured 3.35 (as quoted in Allen's thesis, University of Canterbury, 2008) and 4.88 (as quoted by Mock et al., Physical Review B 96, 245205, 2017), so hole barriers are probably too low. So these values are this method's, and aren't known to be a real contact's.", "properties": {}}, "notes": ["every interface is clean and at 0 K; the search lets the outer 3 to 4 Å of each crystal mix, which for a reactive metal can take up most or all of the contact, as that may be only 11 Å thick", "the search is short and can miss the lowest arrangement, and the barriers have no image lowering or band bending", "the k-mesh is shifted to leave out the zone's centre, so states at a band's very edge aren't sampled; a negative barrier means that the Fermi level lies in the band, and its size is rough", "VASP supplied the band edges' small steps from the k-mesh to the true extrema, and the spin–orbit shift", "in choosing the cells, any more or less O than a stoichiometric face has was priced at whichever end of the semiconductor's range of chemical potentials favours it least"], "caution": "Some of these results are doubtful; see the notes after them.", "electron_barrier_eV": -0.6, "hole_barrier_eV": 3.1, "hse06_band_gap_eV": 2.5, "interface_energy_J_per_m2": -1.6, "interface_energy_with_no_reservoir_J_per_m2": -0.19, "values_are": "means over the cells", "cells_without_a_result": 0, "barrier_standard_error_eV": 0.59, "barrier_standard_error_is": "from the difference between a cell's two interfaces", "chemical_potentials_against_the_elements_eV": {"Zn": -1.64, "O": -1.64, "Y": -1.08, "In": -0.36}, "cells": [{"contact_face": "(100)", "contact_strains_percent": [6.8, -0.7], "area_angstrom2": 67.7, "formula": "In30O60Y15Zn56", "electron_barrier_eV": -0.6, "hole_barrier_eV": 3.1, "interface_energy_J_per_m2": -1.6, "rough_electron_barriers_at_the_semiconductors_upper_and_lower_faces_from_the_field_in_its_middle_eV": [-1.19, -0.01], "depth_of_the_deepest_atom_whose_bonding_differs_from_the_bulks_angstrom": 5.7, "k_mesh": [4, 4, 1], "largest_force_eV_per_angstrom": 0.078, "relaxation_settled": true, "thickest_mixed_layer_angstrom": 3.9, "contact_atoms": 45, "contact_atoms_over_3.6_angstrom_from_the_semiconductors": 24, "structure_from_the_learned_potential": {"lattice_angstrom": [[-6.478, 0.0, 0.0], [-3.239, -10.451, 0.0], [-0.238, 0.518, 38.221]], "species": ["In", "In", "In", "In", "In", "In", "In", "In", "In", "Y", "Y", "Y", "O", "Zn", "Zn", "O", "O", "O", "Y", "Zn", "O", "O", "O", "O", "Zn", "Zn", "O", "Zn", "Zn", "O", "Zn", "O", "Zn", "O", "O", "O", "O", "O", "Zn", "Zn", "Zn", "Zn", "Zn", "O", "Zn", "O", "Zn", "O", "Zn", "O", "Zn", "O", "Zn", "O", "Zn", "O", "Zn", "O", "Zn", "O", "Zn", "O", "Zn", "O", "Zn", "O", "Zn", "O", "Zn", "O", "Zn", "O", "Zn", "O", "Zn", "O", "Zn", "O", "Zn", "O", "Zn", "O", "Zn", "O", "Zn", "O", "Zn", "O", "Zn", "O", "Zn", "O", "Zn", "O", "Zn", "O", "Zn", "O", "Zn", "O", "Zn", "O", "Zn", "O", "Zn", "O", "Zn", "Zn", "Zn", "O", "O", "O", "Zn", "Zn", "Zn", "O", "Zn", "O", "O", "O", "O", "Zn", "O", "O", "Y", "Y", "Y", "O", "O", "Y", "Y", "In", "Zn", "Zn", "In", "Zn", "In", "In", "In", "In", "In", "In", "In", "In", "In", "In", "Y", "Y", "Y", "In", "In", "In", "In", "In", "In", "In", "In", "In", "Y", "Y", "Y"], "cartesian_positions_angstrom": [[-3.222, -5.741, -14.812], [-3.2, -9.624, -14.806], [-6.403, -9.625, -14.795], [-6.39, -5.678, -14.752], [-3.184, -2.425, -14.654], [-6.452, -2.437, -14.64], [-4.81, -7.669, -13.074], [-1.642, -4.175, -12.803], [-4.819, -0.754, -12.761], [-8.055, -7.634, -12.646], [-4.753, -10.033, -10.75], [-4.967, -5.186, -10.736], [-4.904, -2.945, -10.636], [-8.128, -5.331, -10.461], [-8.068, -10.098, -10.439], [-8.072, -7.377, -10.418], [-1.408, -1.678, -10.404], [-4.864, -7.436, -10.246], [-3.127, -2.613, -9.564], [-6.447, -2.652, -9.527], [-3.236, -4.84, -9.363], [-6.45, -9.895, -9.346], [-6.599, -4.779, -9.345], [-3.148, -9.741, -9.322], [-3.196, -7.723, -9.265], [-6.503, -7.823, -9.26], [-6.465, -2.047, -7.629], [-6.465, -0.056, -7.486], [-6.504, -5.266, -7.432], [-3.25, -2.002, -7.485], [-3.233, -0.007, -7.41], [-6.493, -7.256, -7.428], [-3.246, -5.263, -7.392], [-3.222, -7.229, -7.412], [-4.83, -9.86, -6.56], [-4.88, -4.609, -6.554], [-8.105, -9.868, -6.544], [-1.629, -4.585, -6.54], [-4.894, -2.632, -6.539], [-1.58, -2.612, -6.541], [-4.853, -7.876, -6.502], [-8.101, -7.892, -6.469], [-1.619, -5.217, -4.644], [-8.097, -7.194, -4.66], [-4.86, -5.223, -4.647], [-4.858, -7.202, -4.675], [-8.099, -10.463, -4.638], [-4.862, -1.99, -4.702], [-4.856, -10.45, -4.646], [-1.615, -1.978, -4.704], [-3.239, -7.831, -3.74], [-3.239, -9.811, -3.74], [-6.478, -7.831, -3.74], [-6.478, -9.811, -3.74], [-6.478, -2.605, -3.74], [-6.478, -4.585, -3.74], [-3.239, -2.605, -3.74], [-3.239, -4.585, -3.74], [-6.478, -5.218, -1.87], [-6.478, -7.198, -1.87], [-3.239, -5.218, -1.87], [-3.239, -7.198, -1.87], [-6.478, -10.444, -1.87], [-3.239, -1.973, -1.87], [-3.239, -10.444, -1.87], [-6.478, -1.973, -1.87], [-8.097, -7.831, -0.935], [-8.097, -9.811, -0.935], [-4.858, -7.831, -0.935], [-4.858, -9.811, -0.935], [-4.858, -2.605, -0.935], [-4.858, -4.585, -0.935], [-1.619, -2.605, -0.935], [-1.619, -4.585, -0.935], [-4.858, -5.218, 0.935], [-4.858, -7.198, 0.935], [-1.619, -5.218, 0.935], [-8.097, -7.198, 0.935], [-4.858, -10.444, 0.935], [-1.619, -1.973, 0.935], [-8.097, -10.444, 0.935], [-4.858, -1.973, 0.935], [-6.478, -7.831, 1.87], [-6.478, -9.811, 1.87], [-3.239, -7.831, 1.87], [-3.239, -9.811, 1.87], [-3.239, -2.605, 1.87], [-3.239, -4.585, 1.87], [-6.478, -2.605, 1.87], [-6.478, -4.585, 1.87], [-3.239, -5.218, 3.74], [-3.239, -7.198, 3.74], [-6.478, -5.218, 3.74], [-6.478, -7.198, 3.74], [-3.239, -10.444, 3.74], [-6.478, -1.973, 3.74], [-6.478, -10.444, 3.74], [-3.239, -1.973, 3.74], [-4.856, -7.845, 4.474], [-4.859, -9.757, 4.64], [-8.108, -7.884, 4.664], [-8.096, -9.849, 4.775], [-1.62, -2.663, 4.589], [-1.624, -4.642, 4.723], [-4.857, -2.624, 4.581], [-4.852, -4.626, 4.743], [-1.584, 0.008, 6.406], [-8.102, -5.35, 6.548], [-4.848, -5.2, 6.582], [-4.832, -1.94, 6.444], [-1.612, -1.967, 6.458], [-8.113, -7.328, 6.605], [-8.093, -10.425, 6.705], [-3.266, -2.658, 7.263], [-6.421, -2.627, 7.234], [-4.868, -7.022, 7.386], [-6.475, -8.04, 7.309], [-3.16, -4.631, 7.692], [-6.525, -4.577, 7.522], [-6.338, -9.928, 7.622], [-3.349, -9.958, 7.656], [-3.11, -8.0, 7.795], [-3.022, -2.099, 9.141], [-6.617, -2.22, 9.187], [-1.583, -0.451, 9.263], [-1.539, -4.05, 9.328], [-4.804, -5.983, 9.491], [-2.97, -7.2, 9.547], [-6.891, -5.761, 10.096], [-4.791, -2.126, 10.418], [-8.178, -7.03, 11.232], [-4.935, -8.07, 11.981], [-3.394, -4.425, 11.735], [-3.264, -10.354, 12.021], [-6.967, -10.163, 11.941], [-5.332, -3.705, 13.095], [-1.549, -2.298, 12.13], [-3.329, -5.599, 14.186], [-3.463, -1.842, 14.339], [-3.35, -8.875, 14.427], [-6.723, -5.664, 14.271], [-6.578, -1.633, 14.542], [-6.675, -8.84, 14.523], [-5.015, -0.126, 16.786], [-5.032, -7.137, 16.591], [-1.817, -3.689, 16.504], [-1.799, -0.133, 16.805], [-8.295, -7.118, 16.738], [-5.052, -3.736, 16.561], [-3.428, -2.006, 18.84], [-3.435, -8.812, 18.978], [-6.657, -5.383, 18.92], [-6.636, -8.799, 18.986], [-3.442, -5.385, 18.918], [-6.672, -2.006, 18.854], [-5.044, -0.206, 21.1], [-5.041, -7.13, 21.329], [-1.807, -3.658, 21.121], [-1.804, -0.279, 21.082], [-8.271, -7.106, 21.2], [-5.044, -3.588, 21.118]]}, "structure_relaxed_in_r2scan": {"lattice_angstrom": [[-6.478, 0.0, 0.0], [-3.239, -10.451, 0.0], [-0.243, 0.516, 38.207]], "species": ["In", "In", "In", "In", "In", "In", "In", "In", "In", "Y", "Y", "Y", "O", "Zn", "Zn", "O", "O", "O", "Y", "Zn", "O", "O", "O", "O", "Zn", "Zn", "O", "Zn", "Zn", "O", "Zn", "O", "Zn", "O", "O", "O", "O", "O", "Zn", "Zn", "Zn", "Zn", "Zn", "O", "Zn", "O", "Zn", "O", "Zn", "O", "Zn", "O", "Zn", "O", "Zn", "O", "Zn", "O", "Zn", "O", "Zn", "O", "Zn", "O", "Zn", "O", "Zn", "O", "Zn", "O", "Zn", "O", "Zn", "O", "Zn", "O", "Zn", "O", "Zn", "O", "Zn", "O", "Zn", "O", "Zn", "O", "Zn", "O", "Zn", "O", "Zn", "O", "Zn", "O", "Zn", "O", "Zn", "O", "Zn", "O", "Zn", "O", "Zn", "O", "Zn", "O", "Zn", "Zn", "Zn", "O", "O", "O", "Zn", "Zn", "Zn", "O", "Zn", "O", "O", "O", "O", "Zn", "O", "O", "Y", "Y", "Y", "O", "O", "Y", "Y", "In", "Zn", "Zn", "In", "Zn", "In", "In", "In", "In", "In", "In", "In", "In", "In", "In", "Y", "Y", "Y", "In", "In", "In", "In", "In", "In", "In", "In", "In", "Y", "Y", "Y"], "cartesian_positions_angstrom": [[-3.248, -5.712, -14.802], [-3.2, -9.556, -14.864], [-6.388, -9.634, -14.818], [-6.396, -5.695, -14.794], [-3.2, -2.432, -14.712], [-6.464, -2.43, -14.631], [-4.837, -7.688, -13.137], [-1.637, -4.159, -12.808], [-4.821, -0.716, -12.813], [-8.068, -7.604, -12.623], [-4.745, -10.004, -10.756], [-4.968, -5.19, -10.75], [-4.909, -2.969, -10.628], [-8.131, -5.316, -10.476], [-8.058, -10.102, -10.463], [-8.069, -7.37, -10.415], [-1.39, -1.633, -10.374], [-4.863, -7.399, -10.191], [-3.12, -2.611, -9.601], [-6.448, -2.658, -9.533], [-3.241, -4.836, -9.361], [-6.448, -9.877, -9.352], [-6.605, -4.765, -9.347], [-3.134, -9.723, -9.33], [-3.189, -7.712, -9.262], [-6.506, -7.819, -9.259], [-6.461, -2.04, -7.623], [-6.461, -0.052, -7.513], [-6.506, -5.258, -7.448], [-3.246, -2.007, -7.505], [-3.23, -0.008, -7.436], [-6.499, -7.248, -7.42], [-3.245, -5.258, -7.409], [-3.216, -7.222, -7.4], [-4.829, -9.86, -6.562], [-4.88, -4.603, -6.552], [-8.1, -9.871, -6.542], [-1.63, -4.578, -6.536], [-4.887, -2.627, -6.549], [-1.581, -2.604, -6.55], [-4.854, -7.875, -6.514], [-8.1, -7.896, -6.471], [-1.619, -5.215, -4.654], [-8.096, -7.194, -4.654], [-4.86, -5.223, -4.658], [-4.858, -7.204, -4.675], [-8.099, -10.463, -4.647], [-4.862, -1.99, -4.7], [-4.855, -10.447, -4.658], [-1.615, -1.977, -4.7], [-3.239, -7.831, -3.74], [-3.239, -9.811, -3.74], [-6.478, -7.831, -3.74], [-6.478, -9.811, -3.74], [-6.478, -2.605, -3.74], [-6.478, -4.585, -3.74], [-3.239, -2.605, -3.74], [-3.239, -4.585, -3.74], [-6.478, -5.218, -1.87], [-6.478, -7.198, -1.87], [-3.239, -5.218, -1.87], [-3.239, -7.198, -1.87], [-6.478, -10.444, -1.87], [-3.239, -1.973, -1.87], [-3.239, -10.444, -1.87], [-6.478, -1.973, -1.87], [-8.097, -7.831, -0.935], [-8.097, -9.811, -0.935], [-4.858, -7.831, -0.935], [-4.858, -9.811, -0.935], [-4.858, -2.605, -0.935], [-4.858, -4.585, -0.935], [-1.619, -2.605, -0.935], [-1.619, -4.585, -0.935], [-4.858, -5.218, 0.935], [-4.858, -7.198, 0.935], [-1.619, -5.218, 0.935], [-8.097, -7.198, 0.935], [-4.858, -10.444, 0.935], [-1.619, -1.973, 0.935], [-8.097, -10.444, 0.935], [-4.858, -1.973, 0.935], [-6.478, -7.831, 1.87], [-6.478, -9.811, 1.87], [-3.239, -7.831, 1.87], [-3.239, -9.811, 1.87], [-3.239, -2.605, 1.87], [-3.239, -4.585, 1.87], [-6.478, -2.605, 1.87], [-6.478, -4.585, 1.87], [-3.239, -5.218, 3.74], [-3.239, -7.198, 3.74], [-6.478, -5.218, 3.74], [-6.478, -7.198, 3.74], [-3.239, -10.444, 3.74], [-6.478, -1.973, 3.74], [-6.478, -10.444, 3.74], [-3.239, -1.973, 3.74], [-4.856, -7.824, 4.541], [-4.856, -9.758, 4.636], [-8.11, -7.888, 4.675], [-8.097, -9.858, 4.78], [-1.62, -2.654, 4.613], [-1.624, -4.632, 4.723], [-4.857, -2.616, 4.6], [-4.852, -4.615, 4.742], [-1.576, 0.016, 6.408], [-8.102, -5.364, 6.542], [-4.849, -5.224, 6.572], [-4.836, -1.946, 6.465], [-1.607, -1.966, 6.484], [-8.11, -7.345, 6.623], [-8.101, -10.43, 6.718], [-3.267, -2.654, 7.285], [-6.417, -2.637, 7.266], [-4.872, -7.028, 7.422], [-6.465, -8.064, 7.32], [-3.169, -4.624, 7.672], [-6.526, -4.589, 7.547], [-6.339, -9.954, 7.634], [-3.35, -9.965, 7.686], [-3.104, -8.006, 7.82], [-3.039, -2.119, 9.168], [-6.621, -2.234, 9.22], [-1.596, -0.465, 9.29], [-1.556, -4.088, 9.336], [-4.814, -6.006, 9.494], [-2.939, -7.166, 9.56], [-6.89, -5.75, 10.148], [-4.8, -2.15, 10.458], [-8.179, -7.022, 11.267], [-4.948, -8.061, 11.996], [-3.399, -4.447, 11.765], [-3.281, -10.37, 12.078], [-6.972, -10.165, 11.943], [-5.322, -3.681, 13.151], [-1.548, -2.355, 12.166], [-3.308, -5.593, 14.207], [-3.475, -1.782, 14.351], [-3.344, -8.843, 14.408], [-6.69, -5.689, 14.307], [-6.59, -1.638, 14.544], [-6.681, -8.806, 14.478], [-5.0, -0.106, 16.784], [-5.031, -7.114, 16.613], [-1.823, -3.682, 16.505], [-1.792, -0.131, 16.774], [-8.296, -7.12, 16.726], [-5.056, -3.703, 16.568], [-3.404, -2.0, 18.83], [-3.441, -8.824, 18.922], [-6.647, -5.367, 18.894], [-6.645, -8.827, 18.928], [-3.435, -5.353, 18.852], [-6.654, -1.969, 18.871], [-5.056, -0.189, 21.056], [-5.04, -7.12, 21.227], [-1.796, -3.65, 21.075], [-1.81, -0.272, 21.071], [-8.277, -7.089, 21.113], [-5.05, -3.588, 21.106]]}}], "notes_on_the_results": {"notes": ["in cell 1 one or more of the contact's atoms have at least four O neighbours, as in their oxide, which the mixed layer's thickness can miss; the barrier is that of this reacted interface", "at electron barriers under 0.37 eV the Fermi level is inside r²SCAN's own conduction band, whose electrons may hold the barrier up", "in its cell the two crystals have mixed, so the interface isn't abrupt: the barrier there is that of the mixed layer found, and not of the contact's own crystal and face, and the interface energy includes the heat of that reaction, as far as this thin cell and short search let it go", "the search could add or remove atoms at the chemical potentials given, as if from a reservoir, and the interface energy includes what that gained; had the two crystals been their only source, with pure elements left over, the same cells would give −0.19 J/m², or less if those elements reacted in turn"]}, "run_times": ["structure search with the learned potential PET-MAD (161 atoms): 647 s on 16 vCPUs (Intel Xeon).", "r²SCAN relaxation in our DFT code (161 atoms): 171 s on 16 vCPUs (AMD EPYC).", "r²SCAN single point in our DFT code (161 atoms): 837 s on 16 vCPUs (AMD EPYC)."]}